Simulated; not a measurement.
{"formula": "CuInTiSe2S", "space_group": "Cmcm", "property": "relaxed structure and formation energy", "method": {"name": "r²SCAN", "program": "dft", "known_error": "On compounds other than oxides and halides in our tests, it missed measured formation enthalpies by 0.06 eV per atom and volumes by 1.6% on average. Its competing phases and elements may have used any of our builds. Put on one zero, their energies agreed within 0.13 meV per atom in nine of ten, but about one magnetic run in fifty ended in another state."}, "notes": ["A learned potential took the relaxation's first steps, and DFT finished it. No distortion of lower symmetry was looked for, except any that an order of spins or orbitals brings, so the crystal may be unstable against one.", "The hull is built from a list of measured and predicted phases of these elements, in the same method. Most of those were relaxed by a learned potential and then loosely by DFT, which in a few left the potential's cell as it was.", "In our tests the cohesive energies of 22 transition metals missed by 0.4 eV per atom on average, and a compound carries its elements' errors in proportion.", "Our list of phases has no other structure of this formula, so none was compared.", "r²SCAN puts Cu's and Ag's filled d levels too high, so such a compound's gap is typically 0.6 to 1.1 eV too narrow, and can close."], "caution": "Some of these results are doubtful; see the notes after them.", "values": {"formation_energy_eV_per_atom": -0.848, "energy_above_hull_meV_per_atom": 100, "cohesive_energy_eV_per_atom": 4.01, "band_gap_eV": 0.0, "states_at_fermi_level_per_eV_per_atom": 0.05, "unenhanced_sommerfeld_coefficient_mJ_per_K2_per_mol_of_atoms": 0.13, "density_g_per_cm3": 5.61, "volume_Å3_per_atom": 20.54, "magnetic_order": "none", "dimensions_of_bonding": 3, "is_polar": false, "nearest_neighbours_Å": {"Cu–S": 2.26, "Cu–Se": 2.37, "Ti–S": 2.54, "In–S": 3.05}, "neighbours": {"Cu": "2 S at 2.26 Å, 2 Se at 2.37 Å and 4 Ti at 3.05 Å [CuS₂Se₂ tetrahedron]", "In": "2 S at 3.05 Å, 6 Se (2 at 3.19 and 4 at 3.31 Å) and 2 In at 3.68 Å", "Ti": "2 S at 2.54 Å, 4 Se at 2.61 Å and 4 Cu at 3.05 Å [TiS₂Se₄ octahedron, angles 86 to 94°]", "Se": "1 Cu at 2.37 Å, 2 Ti at 2.61 Å and 3 In (1 at 3.19 and 2 at 3.31 Å)", "S": "2 Cu at 2.26 Å (109° apart), 2 Ti at 2.54 Å and 2 In at 3.05 Å"}, "shortest_distances_of_other_pairs_Å": {"Cu–Cu": 3.68, "Ti–Ti": 3.68, "Cu–In": 3.74}, "lowest_mixture_of_other_formulas": [{"formula": "InSe", "space_group": "P6_3/mmc", "share_of_atoms": 0.333, "formation_energy_eV_per_atom": -0.682, "structure_is_from": "the Materials Project"}, {"formula": "CuTi2S4", "space_group": "Fd-3m", "share_of_atoms": 0.292, "formation_energy_eV_per_atom": -1.359, "structure_is_from": "the Materials Project"}, {"formula": "TiSe2", "space_group": "P-3m1", "share_of_atoms": 0.25, "formation_energy_eV_per_atom": -1.297, "structure_is_from": "the Materials Project"}, {"formula": "Cu", "share_of_atoms": 0.125}], "energy_above_that_mixture_meV_per_atom": 100}, "structure": {"cell": {"a": 3.675, "b": 14.021, "c": 9.568}, "sites": [["Cu", "4c", 0, 0.4662, 0.25], ["In", "4c", 0, 0.7342, 0.25], ["Ti", "4a", 0, 0, 0], ["Se", "8f", 0, 0.3716, 0.0448], ["S", "4c", 0, 0.0604, 0.25]], "relaxed_in": "r²SCAN", "before_relaxation": {"source": "a calculated one from the Open Quantum Materials Database", "space_group": "Cmcm", "cell": {"a": 3.666, "b": 14.027, "c": 9.546}, "sites": [["Cu", "4c", 0, 0.4677, 0.25], ["In", "4c", 0, 0.7427, 0.25], ["Ti", "4a", 0, 0, 0], ["Se", "8f", 0, 0.3703, 0.0441], ["S", "4c", 0, 0.0631, 0.25]]}}, "notes_on_the_results": {"notes": ["The states at the Fermi level are averaged over about 0.1 eV. Its bands overlap so little that this average may be what gives it most of them, so they and the Sommerfeld coefficient are only rough.", "Through its 2 Se and 2 S, Cu shares edges with 3 In and 4 Ti, and corners with 2 Cu (Cu–S–Cu 109°) and 4 In. Through its 6 Se and 2 S, In shares faces with 2 In, edges with 3 Cu, 4 In and 6 Ti, and corners with 4 Cu and 4 Ti. Through its 4 Se and 2 S, Ti shares edges with 4 Cu, 6 In and 2 Ti, and corners with 4 In and 2 Ti (Ti–S–Ti 141°).", "The formation energy is relative to fcc Cu, tetragonal In, ω-Ti (lower in r²SCAN than its usual form), trigonal Se and orthorhombic S₈.", "No lower state came from starting with parallel spins.", "It has no gap, as the valence and conduction bands overlap, by at least 0.09 eV."]}, "run_times": {"relaxation_and_ground_state": ["The learned potential PET-MAD, first guess at the structure, which DFT may not use (12 atoms): 11 s on 4 vCPUs (AMD EPYC).", "r²SCAN single point, 4 runs (12 atoms): from 14 s (144 k-points, light settings) to 31 s (144 k-points, spin-polarised, light settings) on 4 vCPUs (AMD EPYC), summing to 89 s.", "r²SCAN relaxation, 2 runs (12 atoms): 16 s (432 k-points, 3 steps) and 19 s (144 k-points, 8 steps) on 16 vCPUs (AMD EPYC).", "r²SCAN single point with band energies, 2 runs (12 atoms, 180 k-points): 16 s (bands at 168 k-points) and 24 s (bands at 528 k-points) on 16 vCPUs (AMD EPYC).", "r²SCAN single point with band energies, 2 runs (12 atoms, 180 k-points): 21 s (bands at 8 k-points) and 25 s (bands at 24 k-points) on 4 vCPUs (AMD EPYC).", "Together these used 30 vCPU-minutes."]}}